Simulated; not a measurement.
{"formula": "Sr4In3Sn", "space_group": "Pmm2", "property": "magnetic ground state among collinear orders", "method": {"name": "r²SCAN", "program": "dft", "known_error": "On metals with no moment on V to Ni or in an f shell in our tests, it told rightly whether a magnet has a net moment or is an antiferromagnet in 4 of 7, gave moments to 7 of 18 that have no magnetic order, and made weak magnets' moments several times too large. Its competing phases and elements may have used any of our builds. Put on one zero, their energies agreed within 0.13 meV per atom in nine of ten, but about one magnetic run in fifty ended in another state."}, "notes": ["The moments are spins alone, and a site's is that within a sphere whose radius is about 0.4 of its atom's shortest bond.", "A label such as In1 counts that element's sites, in the structure's order.", "The values leave out spin–orbit coupling."], "caution": "Some of these results are doubtful; see the notes after them.", "structure": {"cell": {"a": 4.779, "b": 4.794, "c": 12.519}, "sites": [["Sr", "1a", 0, 0, 0], ["Sr", "1b", 0, 0.5, 0.4939], ["Sr", "1c", 0.5, 0, 0.2745], ["Sr", "1d", 0.5, 0.5, 0.7845], ["In", "1a", 0, 0, 0.7104], ["In", "1b", 0, 0.5, 0.2101], ["In", "1c", 0.5, 0, 0.5662], ["Sn", "1d", 0.5, 0.5, 0.0652]], "relaxed_in": "r²SCAN", "starting_structure": "a calculated one from the Alexandria database"}, "values": {"magnetic_order": "antiferromagnetic", "kind_of_order_is_decided_in_this_method": true, "net_moment_μB_per_formula_unit": 0.0, "site_moments_μB": {"In1": [0.1, -0.1], "In3": [0.1, -0.1]}, "list_of_orders": [{"order": "the ground state's order", "energy_meV_per_magnetic_atom": -15.9}, {"order": "no moments", "energy_meV_per_magnetic_atom": 0}]}, "ground_state": {"method": "r²SCAN", "program": "dft", "energy_above_hull_meV_per_atom": 25}, "notes_on_the_results": {"notes": ["By their coarse meshes of k-points, the list's energies can be several meV off.", "Spins are opposed in all of the In1–In3 pairs at 2.99 Å. The spins form alternating (210) layers, 2.1 Å apart. Only some starts reach its moments, and DFT often gives such a metal moments that the real one lacks, so this one's may not be real.", "This is the lowest state found from seven collinear starts. The list's distances and energies, per magnetic atom, are from rougher runs with fewer k-points, on the structure relaxed from parallel spins. With the two compared states relaxed and with the full k-points, this state lies 22 meV per magnetic atom below the state without moments. The atoms that count as magnetic here are 2/3 of the In."]}}